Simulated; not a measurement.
{"material": "amorphous La₅₀Ni₄₄P₆", "nominal_atomic_percent": {"La": 50.0, "Ni": 44.0, "P": 6.0}, "how_its_cells_were_made": "The learned potential PET-MAD-S 1.6 cooled 6 melts of about 100 atoms (starting temperature 1900 to 2200 K) at 21 to 24 K/ps, with its pressure corrected to DFT's, to 45% of their starting temperature, and then to 300 K in a few ps. VASP, in r²SCAN at one k-point, without spin, then relaxed each glass's atoms and volume at 0 K. So fast a quench leaves more disorder than a real glass has, and the composition may really crystallise or unmix.", "cells": 6, "density": {"method": "The volume that VASP's r²SCAN gave after the learned potential's quench.", "known_error": "Against 31 measured amorphous metals it was 3% high on average, and its root-mean-square error in a change was 9%.", "g_per_cm3": 6.88}, "resistivity": {"method": "Calculated by the Kubo–Greenwood formula, in r²SCAN without spin, by our plane-wave PAW DFT code, at 500 eV on a shifted 3×3×3 mesh. The formula's delta function is broadened to a half-width of 0.1 eV at 1/e of its height. The cells' conductivities are averaged over the axes and then over the cells. The structure is VASP's relaxed one, with no thermal motion, so the temperature enters only by the Fermi function. Spin–orbit coupling, localisation beyond the cell, and a real sample's impurities, voids and surfaces are left out.", "known_error": "It narrowly missed our bar on 93 measured amorphous metals with under 40% of Mn, Fe and Co. It was about 10% low on average, and the root-mean-square error of the logarithm was 26% (32% among films), against 53% for one constant. By a split made afterwards, the 71 that are based on transition metals give 21% against 28%, with 83% of clearly different pairs in the right order, where our bar is 85%. All ten that measure over 300 µΩ cm came out at 0.4 to 0.7 of that. Only one of the 93 held nitrogen, and none was a boride or phosphide of an early transition metal.", "numerical_tests": "In tests on other cells, a 4×4×4 mesh moved seven resistivities by −2 to +7%. In PBEsol, 200 atoms moved three glasses' by about 1%, and raised a better conductor's by 19%. Our own sum on VASP's matrix elements agreed within 3% in three cells, in r²SCAN and PBEsol.", "at_300_k_microohm_cm": 214.0, "its_standard_error_over_the_cells": 3.0, "by_cell_microohm_cm": {"1": 220.0, "2": 204.0, "3": 216.0, "4": 214.0, "5": 226.0, "6": 206.0}, "at_other_broadenings_microohm_cm": {"0.05 eV": 220.0, "0.2 eV": 208.0, "0.4 eV": 204.0}, "notes_on_the_results": {"cautions": ["The ten checked alloys that were calculated at over 200 µΩ cm came out at 0.5 to 1.4 of their measured values, and mostly too low."]}}, "thermal_conductivity": {"method": "The electrons' part is from the same Kubo–Greenwood sums, in r²SCAN without spin, by our plane-wave PAW DFT code. The vibrations' part is by the harmonic theory of Allen and Feldman, in r²SCAN without spin, by our plane-wave PAW DFT code. That relaxed the atoms of cells 1 and 2 again, and found the force constants by perturbation theory, at 500 eV and Γ with the levels smeared by 0.2 eV. They were interpolated to 4×4×4 wavevectors, and the theory's delta function was given a standard deviation of 0.32 meV. The structure is frozen at every temperature. Anharmonicity and the long free paths of sound waves are left out.", "known_error": "It failed our check on 17 totals from laboratories, with a root-mean-square error of the logarithm of 44%, against 42% for a guess from one resistivity for all. Without one paper's three Fe–Sn films, whose values are indirect, those are 27 and 39%. By a split made afterwards, the seven non-magnetic ones, all bulk glasses of Zr or Pd, give 9 and 15%, but are too few to judge by. The electrons' part has the resistivity's error. In five non-magnetic glasses the vibrations' part was 0.4 to 0.8 of what the measured total leaves after the Wiedemann–Franz law. Only room temperature was compared.", "total_at_300_k_w_per_m_k": 3.79, "electrons_part_at_300_k_w_per_m_k": 3.47, "their_lorenz_number_v2_per_k2": 2.48e-08, "vibrations_part_at_300_k_w_per_m_k": 0.32, "total_by_temperature_w_per_m_k": {"100 K": 1.43, "150 K": 2.03, "200 K": 2.61, "250 K": 3.2, "300 K": 3.79, "400 K": 4.97, "500 K": 6.16, "600 K": 7.35}}, "thermopower": {"method": "The same Kubo–Greenwood sums, in r²SCAN without spin, by our plane-wave PAW DFT code.", "known_error": "It isn't converged in the mesh or the broadening, and halving or doubling that flipped its sign in about a third of 270 alloys. In three papers' nine glasses, eight of them based on Ca or Ga, its sign was right, and its root-mean-square error was 4 µV/K, against 6 for guessing zero. It didn't follow their changes with composition.", "at_300_k_microvolt_per_k": -3.0, "its_standard_error_over_the_cells": 0.9, "at_other_broadenings_microvolt_per_k": {"0.05 eV": -3.4, "0.2 eV": -3.8}}, "density_of_states": {"method": "Our sums over the same levels, in r²SCAN without spin, by our plane-wave PAW DFT code, each broadened by exp(−x²/s²) with s = 0.15 eV, and counting both spins.", "known_error": "It wasn't checked against measurements. A measured Sommerfeld coefficient is larger than the bare one, by the electrons' coupling to vibrations and spins.", "at_the_fermi_level_per_ev_and_atom": 0.78, "bare_sommerfeld_coefficient_mj_per_k2_and_mole_of_atoms": 1.8, "by_depth_below_the_fermi_level_per_ev_and_atom": {"0.5 eV": 0.77, "1 eV": 1.22, "1.5 eV": 2.21, "2 eV": 2.77, "2.5 eV": 2.29, "3 eV": 1.23, "3.5 eV": 0.61, "4 eV": 0.37, "4.5 eV": 0.2, "5 eV": 0.11, "5.5 eV": 0.04, "6 eV": 0.0, "6.5 eV": 0.0, "7 eV": 0.0, "7.5 eV": 0.0, "8 eV": 0.0}}, "thermodynamics": {"method": "Our harmonic sums over the modes of cells 1 and 2, in r²SCAN without spin, by our plane-wave PAW DFT code, at constant volume and with no part for electrons or spins.", "known_error": "They weren't checked against measurements. They leave out anharmonicity, expansion, the glass transition and the configurational entropy.", "heat_capacity_j_per_g_k": {"100 K": 0.209, "150 K": 0.232, "200 K": 0.242, "250 K": 0.247, "300 K": 0.25, "400 K": 0.253, "500 K": 0.254, "600 K": 0.255}, "vibrational_entropy_at_300_k_j_per_k_and_mole_of_atoms": 46.0, "zero_point_energy_mev_per_atom": 19.6}, "run_times": ["r²SCAN ground state and Kubo–Greenwood sums in our DFT code, 6 runs (100 atoms): 642 to 740 s each on 16 vCPUs (AMD EPYC).", "r²SCAN relaxation, perturbation theory and Allen–Feldman sums in our DFT code, 2 runs (100 atoms): 4,486 to 4,897 s each on 16 vCPUs (AMD EPYC)."]}